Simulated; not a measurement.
{"formula": "C28H16Cu2FeN12", "space_group": "P-1", "property": "doping limits", "method": {"name": "r²SCAN+rVV10 supercells of the charged native defects, at one k-point, corrected for their size, and set against HSE06's band edges", "program": "VASP 6.6.1, with our DFT code for the band edges and the permittivity, and pydefect 0.10.1 for the correction", "known_error": "Where two crystals' limits differed by 0.75 eV or more, the one with the lower value had reached the higher measured carrier density in 26 of 26 p-type pairs, mostly against three oxides, and 36 of 47 n-type ones, and in wide gaps the limits can be too hopeful by 0.7 eV or more."}, "notes": ["A limit is the Fermi level at which the first of these native defects costs nothing, and says nothing of whether a dopant dissolves or is shallow.", "The remaining notes are on the crystal's structure and ground state.", "The gap in r²SCAN+rVV10 is typically 20 to 30% too narrow, by our tests."], "values": {"host_band_gap_eV": 2.72, "p_type_limit_above_valence_band_eV": null, "n_type_limit_below_conduction_band_eV": null, "growth_for_these_limits": "the only one that competing phases leave"}, "structure": {"cell": {"a": 6.69, "b": 7.605, "c": 13.37, "alpha": 75.41, "beta": 84.65, "gamma": 80.38}, "sites": [["Fe", "1a", 0, 0, 0], ["Cu", "2i", 0.4348, 0.398, 0.082], ["C", "2i", 0.0087, 0.8386, 0.2177], ["C", "2i", 0.0361, 0.6034, 0.7638], ["C", "2i", 0.0604, 0.2433, 0.6825], ["C", "2i", 0.0617, 0.7098, 0.6646], ["C", "2i", 0.0892, 0.6588, 0.3881], ["C", "2i", 0.1902, 0.5702, 0.8314], ["C", "2i", 0.2449, 0.7796, 0.6368], ["C", "2i", 0.2688, 0.242, 0.6592], ["C", "2i", 0.2742, 0.8943, 0.5364], ["C", "2i", 0.275, 0.2205, 0.0748], ["C", "2i", 0.3149, 0.651, 0.0364], ["C", "2i", 0.3172, 0.0879, 0.8375], ["C", "2i", 0.3939, 0.7401, 0.7091], ["C", "2i", 0.3969, 0.1599, 0.7389], ["N", "2i", 0.1166, 0.0879, 0.8591], ["N", "2i", 0.1721, 0.1294, 0.0511], ["N", "2i", 0.1988, 0.7872, 0.0223], ["N", "2i", 0.2175, 0.5731, 0.4399], ["N", "2i", 0.2918, 0.9892, 0.4547], ["N", "2i", 0.3662, 0.6381, 0.8052], ["H", "2i", 0.0557, 0.259, 0.3902], ["H", "2i", 0.1034, 0.4526, 0.2094], ["H", "2i", 0.1686, 0.8395, 0.1974], ["H", "2i", 0.1736, 0.4882, 0.9099], ["H", "2i", 0.3256, 0.3065, 0.5825], ["H", "2i", 0.4137, 0.0283, 0.9017], ["H", "2i", 0.4405, 0.8478, 0.2754], ["H", "2i", 0.4641, 0.2055, 0.3108]], "relaxed_in": "r²SCAN+rVV10", "starting_structure": "a measured one from the Crystallography Open Database"}, "ground_state": {"method": "r²SCAN+rVV10", "program": "our DFT code", "energy_above_hull_meV_per_atom": 283, "magnetic_order": "none"}, "notes_on_the_results": {"notes": ["The limits are from vacancies of Fe, Cu, C, N and H; the vacancies of whole C₆N₂H₄ and CN groups; interstitial Fe, Cu, C, N and H; the antisites Fe on Cu, Fe on C, Fe on N, Fe on H, Cu on Fe, Cu on C, Cu on N, Cu on H, C on Fe, C on Cu, C on N, C on H, N on Fe, N on Cu, N on C, N on H, H on Fe, H on Cu, H on C and H on N. Of the sites of C, N and H, only three each were calculated. Net charges are in brackets, with any spin. The elements' usual charges are no guide here, so each is taken with its electrons paired at growing charges of both signs, up to one that is too great for it, and beyond 4 only as far as its ions' full charges lead. Unpaired electrons are tried where one of those states has a level for them. A listed state needn't be the defect's stable one anywhere in the gap, and at a high charge may include carriers that the host traps beside it. High spins are tried on an added Fe atom, but seldom on those around a defect. A defect that rebuilds its bonds in a way that wasn't calculated may cost less, which would make a limit too hopeful. No group was calculated as an interstitial. The supercell has 118 atoms, and its images lie 9.3 Å apart. There, at one mean-value k-point, away from Γ, VASP relaxed 544 defect structures with PBEsol, and then, with r²SCAN+rVV10, each defect's best at each charge that it held. A relaxation stops, often at its first step in the second functional, once it is predicted to gain under 4 meV more in the first or 8 meV in the second, and that gain is counted. One that runs out of steps may have up to 50 meV left. The size correction (after Kumagai and Oba) uses a static permittivity of 3.6 to 4.7 by axis.", "Aligned by the mean electrostatic potential, HSE06's valence-band top lies 0.83 eV below r²SCAN+rVV10's, and its conduction-band bottom 0.39 eV above r²SCAN+rVV10's, whose gap is 1.50 eV with the supercell's settings. HSE06 may make the gap of a non-magnetic compound of Fe far too wide, as it does that of pyrite, FeS₂, by over 1 eV, and the limits then too deep. The chemical potentials are bounded by the crystal's competing phases, calculated in our DFT code with r²SCAN+rVV10 at 0 K, and by H₂ and N₂ at 1000 K and 1 bar, with free energies from CODATA and the NIST-JANAF tables. Any lower form of its own formula is ignored. These energies put the crystal 283 meV per atom above its competing phases of other formulas, so it is taken as level with them, which narrows the chemical potentials' range or fixes them. No growth is in equilibrium with so unstable a crystal. Its own atoms' chemical potentials are on average 0.28 eV higher than those that are used, and one element's may be many times that, which could shift a limit either way.", "p-type limit: not settled, since a calculation gave no energy for interstitial Fe (2+) and interstitial Fe (4+), which might pin first. The structures that did settle put it at 1.35 eV or more, counted from the valence-band top into the gap. With the Fermi level at that value, N on C (+) costs nothing. This is with chemical potentials, counted from the elements at 0 K, of −0.24 eV for Fe, 0.00 eV for Cu, 0.00 eV for C, −0.13 eV for N and −0.44 eV for H, in equilibrium with elemental C, elemental Cu, solid FeN from the Materials Project, solid NH₃ from the Materials Project and solid C₃H₆N₆. By these energies the crystal can't form from H₂ and N₂ at 1000 K and 1 bar (−0.71 eV for H and −1.03 eV for N).", "In that growth, with the Fermi level at the valence-band top, the formation energies, in the order in which the donors would pin it, are −1.35 eV for N on C (+), −0.26 eV for the CN vacancy (+), 0.06 eV for interstitial Cu (+), 0.39 eV for interstitial H (+), 0.83 eV for Fe on Cu (+), 2.13 eV for Fe on C (2+, spin 1), 2.38 eV for Cu on C (2+, spin 1/2), 4.29 eV for Cu on C (3+), 1.46 eV for H on C (+), 2.96 eV for the C vacancy (2+), 1.54 eV for C on Cu (+), 1.55 eV for Fe on H (+, spin 2), 1.88 eV for the H vacancy (+), 1.98 eV for Cu on C (+), 2.06 eV for the C vacancy (+, spin 1/2), 2.22 eV for Fe on C (+, spin 1/2), 4.55 eV for H on N (2+), 5.04 eV for Cu on N (2+), 2.61 eV for the N vacancy (+), 3.58 eV for H on N (+, spin 1/2), 3.67 eV for C on H (+), 4.08 eV for Fe on N (+, spin 1) and 4.70 eV for Cu on N (+, spin 1/2). Where a defect costs more at a greater charge, by these energies it never takes that charge with the Fermi level in the gap. For interstitial N (+) and a lower form of Fe on N (+, spin 1) there is only a rough estimate from PBEsol, by which each would pin the Fermi level later. N on C (+) has 1 N at 1.14 Å, where C had 1 N at 1.17 Å.", "n-type limit: not settled, since a calculation gave no energy for N on Fe (3−) and N on Cu (2−) and the atoms didn't settle around one form of the C vacancy (2−), which might pin first. The structures that did settle put it at 0.23 eV or more, counted from the conduction-band bottom into the gap. With the Fermi level at that value, H on C (−) costs nothing. This is in the same growth.", "In that growth, with the Fermi level at the conduction-band bottom, the formation energies, in the order in which the acceptors would pin it, are −0.23 eV for H on C (−), 0.17 eV for interstitial H (−), 0.30 eV for N on C (−), 0.38 eV for C on N (−), 0.63 eV for the Cu vacancy (−), 1.52 eV for the C vacancy (2−), 0.86 eV for the H vacancy (−), 1.85 eV for Fe on H (2−, spin 1/2), 3.38 eV for Fe on H (3−), 2.26 eV for N on H (2−), 1.14 eV for Fe on H (−, spin 1), 1.20 eV for the C vacancy (−, spin 1/2), 1.28 eV for interstitial N (−), 1.29 eV for N on H (−, spin 1/2), 3.07 eV for Fe on C (2−, spin 1), 1.55 eV for Fe on Cu (−), 1.65 eV for Cu on C (−), 1.69 eV for Cu on Fe (−), 3.53 eV for H on N (2−), 1.78 eV for C on H (−), 3.71 eV for Cu on N (2−), 1.90 eV for interstitial Cu (−), 1.97 eV for H on N (−, spin 1/2), 5.98 eV for the N vacancy (3−), 2.16 eV for Cu on N (−, spin 1/2), 2.18 eV for the CN vacancy (−), 6.93 eV for Fe on N (3−), 4.78 eV for interstitial C (2−), 2.65 eV for Fe on C (−, spin 1/2), 5.32 eV for interstitial Fe (2−), 2.75 eV for H on Fe (−), 3.30 eV for interstitial C (−, spin 1/2), 3.37 eV for C on Cu (−), 3.55 eV for interstitial Fe (−, spin 1/2), 3.85 eV for the N vacancy (−) and 3.97 eV for Fe on N (−, spin 1). Where a defect costs more at a greater charge, by these energies it never takes that charge with the Fermi level in the gap. For the Fe vacancy (2−), a lower form of the N vacancy (−), a lower form of interstitial N (−), a lower form of Fe on N (−, spin 1), a lower form of Fe on N (3−), a lower form of Cu on C (−), a lower form of C on Cu (−), N on Fe (−), a lower form of N on H (2−), a lower form of H on Fe (−) and H on C (3−) there is only a rough estimate from PBEsol, by which each would pin the Fermi level later. H on C (−) has 1 C at 1.08 Å, where C had 1 H at 1.08 Å (of which 1 H is now 1.79 Å away), and lies 1.3 Å off the site, and one H atom has moved 1.2 Å off its site.", "The Fe vacancy (2+), the Cu vacancy (+), the C vacancy (4+), the C vacancy (3+), the N vacancy (3+), the N vacancy (2+), the H vacancy (3+), the H vacancy (2+), the C₆N₂H₄ vacancy (2+), the C₆N₂H₄ vacancy (+), the CN vacancy (3+), the CN vacancy (2+), interstitial Cu (3+), interstitial Cu (2+), interstitial C (2+), interstitial C (+), interstitial N (3+), interstitial N (2+), interstitial H (3+), interstitial H (2+), Fe on Cu (3+), Fe on Cu (2+), Fe on C (4+), Fe on C (3+), Fe on N (3+), Fe on N (2+), Fe on H (3+), Fe on H (2+), Cu on Fe (+), Cu on Fe (3+), Cu on Fe (2+), Cu on N (4+), Cu on N (3+), Cu on H (2+), Cu on H (+), C on Fe (2+), C on Fe (+), C on Cu (3+), C on Cu (2+), C on N (+), C on H (3+), C on H (2+), N on Fe (+), N on Cu (2+), N on Cu (+), N on C (3+), N on C (2+), N on H (2+), N on H (+), H on Fe (+), H on Cu (2+), H on Cu (+), H on C (3+), H on C (2+), H on N (4+) and H on N (3+) are left out, since each doesn't hold that charge here, and takes electrons from the valence band or from distant atoms. The Fe vacancy (4−), the Cu vacancy (3−), the Cu vacancy (2−), the C vacancy (4−), the C vacancy (3−), the N vacancy (2−), the N vacancy (4−), the H vacancy (3−), the H vacancy (2−), the C₆N₂H₄ vacancy (2−), the C₆N₂H₄ vacancy (−), the CN vacancy (3−), the CN vacancy (2−), interstitial Fe (4−), interstitial Fe (3−), interstitial Cu (3−), interstitial Cu (2−), interstitial C (4−), interstitial N (3−), interstitial N (2−), interstitial H (3−), interstitial H (2−), Fe on Cu (3−), Fe on Cu (2−), Fe on C (4−), Fe on C (3−), Fe on N (2−), Cu on Fe (3−), Cu on Fe (2−), Cu on C (3−), Cu on C (2−), Cu on N (4−), Cu on N (3−), Cu on H (2−), Cu on H (−), C on Fe (2−), C on Cu (3−), C on Cu (2−), C on N (3−), C on N (2−), C on H (3−), C on H (2−), N on Fe (5−), N on Cu (4−), N on Cu (3−), N on C (3−), N on C (2−), N on H (4−), N on H (3−), H on Fe (3−), H on Fe (2−), H on Cu (2−), H on Cu (−), H on N (4−) and H on N (3−) are left out, since each doesn't hold that charge here, and gives electrons to the conduction band or to distant atoms. Whether a defect holds a charge was tested only in PBEsol or r²SCAN, so a state that is left out might be held with the Fermi level between r²SCAN's band edge and HSE06's. One of the runs for each of the N vacancy (+), the H vacancy (+), the H vacancy (3+), interstitial C (2+), interstitial N (+), interstitial N (3+), interstitial H (+), Fe on Cu (+), Fe on C (4+), Fe on N (+, spin 1), Fe on N (3+), Fe on H (+, spin 2), Fe on H (3+), Fe on H (2+), Cu on C (+), Cu on C (3+), Cu on N (4+), C on N (+), C on H (+), N on C (+), N on H (2+), H on C (+), H on N (2+), the C vacancy (2−), the N vacancy (3−), interstitial Fe (2−), interstitial C (2−), Fe on Cu (3−), Fe on C (2−, spin 1), Fe on C (−, spin 1/2), Fe on N (3−), Fe on H (3−), C on H (3−), N on Fe (5−) and N on H (2−) gave no usable energy, so a cheaper form may have been missed. A hole or an electron in a wide orbital that is made of a band's own states is taken to move with that band's edge from r²SCAN to HSE06. The formation energies above include that change, which is 0.79 eV for the N vacancy (3−), 0.79 eV for the CN vacancy (−), 0.79 eV for interstitial Fe (2−), 0.39 eV for interstitial Fe (−, spin 1/2), 0.79 eV for interstitial C (2−), 0.79 eV for Fe on N (3−), 0.39 eV for Fe on H (2−, spin 1/2), 0.79 eV for Cu on N (2−) and 0.79 eV for H on N (2−).", "The remaining notes are on the crystal's structure and ground state.", "Its volume ends 6% smaller than in the measured structure from which it began. The calculation leaves out thermal and zero-point expansion."]}, "run_times": {"this_property": ["Our DFT code, r²SCAN single point, 2 runs (59 atoms): 10 s (18 k-points) and 24 s (80 k-points) on 16 vCPUs (AMD EPYC).", "Our DFT code, r²SCAN single point with band energies, 4 runs (59 atoms): from 16 s (18 k-points, bands at 15 k-points) to 33 s (18 k-points, bands at 88 k-points) on 16 vCPUs (AMD EPYC), summing to 95 s.", "Our DFT code, HSE06 single point with band energies (59 atoms, 18 k-points, bands at 6 k-points): 7.2 min on 32 vCPUs (AMD EPYC).", "Our DFT code, r²SCAN DFPT Γ-point phonons, permittivity and Born charges with their ground state (59 atoms, 40 k-points, further k-points of its own for the field's response): 7.5 min on 16 vCPUs (Intel Xeon).", "pydefect, finite-size charge corrections, 556 runs: 2 to 5 s each on 4 vCPUs, summing to 28 min.", "Its runs, timed or not, include those on the perfect crystal, and any on an element, but not those behind its hull of competing phases."]}}